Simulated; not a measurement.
{"formula": "AgAuSe4", "space_group": "P2/c", "property": "Bader charges", "method": {"name": "r²SCAN, with Bader's analysis of the density", "program": "our DFT code", "known_error": "In our tests on over 100 crystals, our DFT code's and VASP's mean charges of an element differed by 0.01 e in the median, and by about 0.3 e at most, in perchlorates, where our DFT code's match a calculation with all the electrons."}, "notes": ["A Bader charge is not an oxidation state: in a salt it's usually smaller, and in an alloy it also counts how the atoms share the space.", "Our own script averages the atoms' charges, and gives any maximum of the density on a bond between two like atoms of a non-metal or metalloid to those atoms.", "The values leave out spin–orbit coupling.", "The remaining notes are on the crystal's structure and ground state.", "r²SCAN puts Cu's and Ag's filled d levels too high, so such a compound's gap is typically 0.6 to 1.1 eV too narrow, and can close."], "values": {"mean_charges_e": {"Ag": 0.35, "Au": 0.15, "Se": -0.13}, "mean_basin_volumes_Å3": {"Ag": 20.9, "Au": 22.4, "Se": 25.1}}, "structure": {"cell": {"a": 8.391, "b": 4.38, "c": 9.257, "beta": 122.29}, "sites": [["Ag", "2e", 0, 0.0057, 0.25], ["Au", "2b", 0.5, 0.5, 0], ["Se", "4g", 0.2126, 0.4435, 0.2058], ["Se", "4g", 0.3013, 0.1362, 0.0477]], "relaxed_in": "r²SCAN", "starting_structure": "a calculated one from the Open Quantum Materials Database"}, "ground_state": {"method": "r²SCAN", "program": "our DFT code", "energy_above_hull_meV_per_atom": 5, "magnetic_order": "none"}, "notes_on_the_results": {"notes": ["The remaining notes are on the crystal's structure and ground state.", "The crystal lies 5 meV per atom above another structure of this formula, one built by analogy with a form of CuAuSe₄, in space group P2_1/m."]}, "run_times": {"this_property": ["Our DFT code, r²SCAN single point with Bader charges (12 atoms, 144 k-points): 36 s on 4 vCPUs (AMD EPYC)."]}}